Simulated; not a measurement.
{"formula": "Sr2TmRuO6", "space_group": "P2_1/c", "property": "magnetic ordering temperature, exchange couplings and magnons", "method": {"name": "r²SCAN linear response, with a classical Monte Carlo", "program": "Our DFT code and UppASD 6.0.2"}, "notes": ["The spins are turned slightly, with all the electrons free to relax, and the energy is mapped on E = −Σ J e·e over pairs of unit vectors, so a positive J favours parallel spins.", "The model leaves out anisotropy, which can hold a collinear order against a small gain.", "The Curie–Weiss temperature is much rougher than an ordering temperature, and can have the wrong sign where couplings compete.", "A coupling's neighbours are the number of such pairs that an atom of its first site has, on average.", "With the same couplings, quantum spins S would have mean-field and Curie–Weiss temperatures (S + 1)/S times as large as these classical ones.", "An element's sites are numbered as they come in the structure.", "The remaining notes are on the crystal's structure and ground state.", "Tm is calculated as trivalent, with its 4f electrons held in the core, so their moment and levels are left out. Its PAW file is pslibrary's, regenerated with an added f projector that was set by agreement with VASP.", "Tm's empty 4f level may really lie below the conduction band, and narrow the gap.", "r²SCAN can choose the wrong magnetic order, or give one to a crystal that really has none."], "caution": "Some of these results are doubtful; see the notes after them.", "structure": {"cell": {"a": 5.738, "b": 5.754, "c": 9.916, "beta": 125.09}, "sites": [["Sr", "4e", 0.2568, 0.0283, 0.7508], ["Tm", "2a", 0, 0, 0], ["Ru", "2d", 0.5, 0, 0.5], ["O", "4e", 0.1979, 0.0135, 0.2642], ["O", "4e", 0.2677, 0.7055, 0.0346], ["O", "4e", 0.3321, 0.2313, 0.0355]], "relaxed_in": "r²SCAN", "starting_structure": "a calculated one from the Materials Project"}, "values": {"neel_temperature_without_4f_moments_K": null, "mean_field_temperature_without_4f_moments_K": null, "curie_weiss_temperature_without_4f_moments_K": -226, "model_keeps_the_order": false, "magnon_bandwidth_meV": null, "mean_spins_with_what_they_induce_μB": {"Ru": 2.93}, "chief_couplings": [{"pair": "Ru–Ru", "distance_Å": 5.74, "neighbours": 12, "spins": "67% opposed", "J_meV": {"from": -6.9, "to": -4.1}}, {"pair": "Ru–Ru", "distance_Å": 8.12, "neighbours": 6, "spins": "parallel", "J_meV": 0.19}, {"pair": "Ru–Ru", "distance_Å": 9.96, "neighbours": 18, "spins": "67% opposed", "J_meV": -0.02}]}, "ground_state": {"method": "r²SCAN", "program": "our DFT code", "energy_above_hull_meV_per_atom": 0, "magnetic_order_without_4f_moments": "antiferromagnetic"}, "notes_on_the_results": {"notes": ["These values belong to the calculated collinear order, which may well not be the real one, and another order would have others. With no atom moved, an order that alternates from cell to cell lies 0.9 meV per Ru lower than the order that the search found.", "In this calculation it is an insulator. The moments on O1 (0.12 μB), O2 (0.14 μB) and O3 (0.13 μB) count as induced, and not as spins. Induced moments are by Hirshfeld's partitioning. The 4f spins of Tm are left out, since those electrons are held in the core. So these results are for the other spins alone. In the real crystal the 4f spins couple to those, which can change the order, its temperature and its magnons, most where the other spins' own couplings are weak.", "All of one atom's couplings add up to: Ru +12.3 meV. In such a sum each counts as positive where it favours this order. The model fades them out between 7 and 14 Å, and each sum is of the faded ones, though the chief couplings are given whole. In the model, parallel spins lie 35 meV per spin above this order, with the structure held.", "Cooled in UppASD, the model ends in another collinear order, 6.6 meV per spin below this order. That gain is 51.9% of the cooled state's energy. In that state the Ru–Ru pairs at 5.74 Å that are parallel in this order have a mean cosine of −1.00, and the Ru–Ru pairs at 5.74 Å that are opposed in this order have a mean cosine of 0.00.", "In a classical Monte Carlo (UppASD) the cooled state orders at 49 K, against 99 K in mean field. Since that state isn't the collinear order that was calculated, neither of its temperatures is given as a value. Couplings from small turns may not hold so far from the calculated order, so they suggest only that turning some spins would lower it.", "The response is on a k-mesh of 64 points, with a smearing of 0.05 eV.", "The remaining notes are on the crystal's structure and ground state.", "Without a U, the gap in r²SCAN of a compound with moments on an open d shell can be several times too narrow.", "The ground state leaves out spin–orbit coupling, which is strong on Ru, and can change or remove the moments, and with them the order and any gap."]}, "run_times": {"this_property": ["Our DFT code, r²SCAN single point (20 atoms, 60 k-points, spin-polarised, light settings): 16 s on 16 vCPUs (AMD EPYC).", "Our DFT code, r²SCAN single point with exchange couplings (20 atoms, 64 k-points, spin-polarised): 3.2 min on 16 vCPUs (Intel Xeon).", "UppASD, classical Heisenberg Monte Carlo temperature scan with the model's ground state (2 spins and 78 couplings per cell, supercells of some thousands of spins): 2.8 min on 2 vCPUs (AMD EPYC).", "Together these used 60 vCPU-minutes."]}}